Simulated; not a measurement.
{"formula": "HfMo2Mn9", "space_group": "Cm", "property": "orbital make-up of the electronic states", "method": {"name": "r²SCAN, with Löwdin's projections of the states", "program": "our DFT code", "known_error": "In our tests on 61 crystals, our DFT code and VASP agreed within 0.05 eV on a centre and 1 point on a share nine times in ten, but another choice of orbitals often changes a share by 10 to 60% of itself, and typically moves a centre by 0.1 eV, or by 0.3 for an early metal's d and 0.7 for a metal's p."}, "notes": ["Our DFT code projects the states on free atoms' orbitals, made orthogonal by Löwdin's method, and our own script averages over energy, so counts and shares are approximate.", "A shell's centre is the mean energy of the middle 80% of its filled states, over all its element's atoms, and its marks are the means around their 10% and 90% points. Its count includes its share of the bonds, so a formally empty shell has one too.", "Energies are from the Fermi level, and states are counted down to −12 eV, or −17 for Hf 5d and Mo 4d. A shell may have gaps between its marks, so its centre is a mean and needn't be a level. Weight in a distant band can pull a mark far out, and the centre too.", "Densities of states are of both spins, and are converged to about 5%, except beside narrow peaks and in dips. Those at the Fermi level are averaged over about 0.1 eV, so beside a steep edge they take in its tail.", "The rest of the states lies in shells that aren't named, such as most elements' outer s, or in no orbital, as between the atoms. Most metals' empty p shells aren't projected on, so their neighbours' counts and shares take in part of that weight.", "These states are calculated without spin–orbit coupling, which would split Hf 5d.", "The remaining notes are on the crystal's structure and ground state.", "A non-collinear magnetic order, of which none was calculated, may be lower.", "r²SCAN can give a metal moments that are too large, or that the real one lacks, and can choose the wrong order.", "r²SCAN's large moments on Mn made several metals' volumes over 5% too large in our tests."], "caution": "The crystal's structure or ground state is in some doubt; see the notes after the results.", "structure": {"cell": {"a": 8.372, "b": 5.014, "c": 8.507, "beta": 109.94}, "sites": [["Hf", "2a", 0, 0, 0], ["Mo", "2a", 0.1241, 0, 0.4382], ["Mo", "2a", 0.8313, 0, 0.562], ["Mn", "2a", 0.3365, 0, 0.0039], ["Mn", "2a", 0.3745, 0, 0.7361], ["Mn", "2a", 0.4774, 0, 0.501], ["Mn", "2a", 0.5671, 0, 0.2647], ["Mn", "2a", 0.6613, 0, 0.9983], ["Mn", "4b", 0.1308, 0.2459, 0.741], ["Mn", "4b", 0.3092, 0.2517, 0.261]], "relaxed_in": "r²SCAN", "starting_structure": "a calculated one from the Alexandria database"}, "values": {"filled_shells": {"Hf 5d": {"electrons_per_atom": 3.2, "centre_eV": -2.18, "lower_mark_eV": -4.6, "upper_mark_eV": -0.4}, "Mo 4d": {"electrons_per_atom": 5.4, "centre_eV": -2.15, "lower_mark_eV": -4.4, "upper_mark_eV": -0.4}, "Mn 3d": {"electrons_per_atom": 5.7, "centre_eV": -2.79, "lower_mark_eV": -4.4, "upper_mark_eV": -0.8}}, "states_at_the_fermi_level_per_eV_per_atom": 0.7, "mean_states_per_eV_per_atom_in_ranges_from_the_fermi_level": {"−1.5 to 0 eV": 1.01, "−0.3 to 0 eV": 0.88, "0 to 0.3 eV": 0.65, "0 to 1.5 eV": 1.1}, "shares_at_the_fermi_level_percent": {"Mn 3d": 60, "Mo 4d": 23, "Hf 5d": 7, "the rest": 10}, "states_at_the_fermi_level_per_eV_per_atom_of_its_element": {"Hf 5d": 0.56, "Mo 4d": 0.96, "Mn 3d": 0.56}}, "ground_state": {"method": "r²SCAN", "program": "our DFT code", "energy_above_hull_meV_per_atom": 170, "magnetic_order": "ferrimagnetic", "kind_of_order_is_decided_in_this_method": false}, "notes_on_the_results": {"notes": ["Within 1.5 eV of the Fermi level the density of states, per eV and atom and averaged over about 0.1 eV, is highest (1.46) at +0.90 eV. Within 1.5 eV of the Fermi level it is lowest (0.62) at +0.10 eV.", "The remaining notes are on the crystal's structure and ground state.", "The crystal's relaxation began in space group R-3m with 12 atoms in the primitive cell, and didn't keep that symmetry.", "The magnetic order is undecided, since the runs disagree on how the lowest states rank.", "Against the structure on which the magnetic orders were first compared, the lowest one's relaxation strains the crystal by up to 2.5% and shifts atoms by up to 0.19 Å."]}, "run_times": {"this_property": ["Our DFT code, r²SCAN single point with density of states (12 atoms, 9×9×9 k-mesh, 16×16×16 k-mesh for the density of states, spin-polarised): 8.9 min on 16 vCPUs (AMD EPYC)."]}}